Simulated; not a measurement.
{"formula": "Mg5Pd2", "space_group": "P6_3/mmc", "property": "surface energy and work function", "of": {"face": "(1 0 -1 1)", "terminations": ["Mg, with Mg at 0.28 Å and 2 Pd at 0.70 Å beneath it as cut", "Mg, with 2 Pd at 0.42 Å beneath it as cut"]}, "method": {"name": "r²SCAN on a slab", "program": "dft", "known_error": "In our r²SCAN tests, work functions were 0.2 eV too low on average and up to 0.7 (37 faces of 16 crystals), and five elements' mean surface energies within 21% of measurement; compounds' are untested."}, "notes": ["The surface stress is rough: in our test on one face of a metal, it went from 0.8 to 1.9 N/m with the mesh and the thickness.", "The cut breaks 24.0 Mg–Mg (2.94 to 3.29 Å) and 17.7 Mg–Pd (2.60 to 2.96 Å) bonds per nm², for the two new faces together.", "The slab's two sides differ, so its energy and stress are their means, and any pair of numbers is in the order of the terminations.", "The slab is bare and stoichiometric. A learned potential (PET-OMat) chose its cut and starting positions, from which r²SCAN relaxed it, with its middle held. A reconstruction may have been missed, and no other thickness was tried."], "caution": "The crystal's structure or ground state is in some doubt; see the notes after the results.", "values": {"mean_surface_energy_J_per_m2": 1.04, "work_function_eV": [3.6, 3.6], "mean_tensile_surface_stress_averaged_over_directions_N_per_m": 0.5, "outer_atoms_move_out_from_slab_middle_A": [{"Mg": 0.08}, {"Mg": -0.05}]}, "structure": {"cell": {"a": 8.667, "c": 8.125}, "sites": [["Mg", "2a", 0, 0, 0], ["Mg", "6h", 0.5403, 0.0806, 0.25], ["Mg", "12k", 0.1931, 0.3862, 0.0627], ["Pd", "2c", "1/3", "2/3", 0.25], ["Pd", "6h", 0.8772, 0.7544, 0.25]], "relaxed_in": "r²SCAN", "starting_structure": "a measured one from the Crystallography Open Database", "slab": {"atoms": 56, "thickness_A": 11.0, "surface_cell": {"a": 8.67, "b": 11.88, "gamma": 68.6}}}, "ground_state": {"method": "r²SCAN", "program": "dft", "energy_above_hull_meV_per_atom": 0, "magnetic_order": "none"}, "notes_on_the_results": {"notes": ["Another cut of this face gives 1.01 J/m².", "The remaining notes are on the crystal's structure and ground state.", "Learned potentials relaxed some other structures of this formula and put them higher, and DFT didn't calculate them, so one may still be lower."]}, "run_times": {"this_property": ["The learned potential PET-OMat, first guess at the structure, which DFT may not use (28 atoms): 9 s on 4 vCPUs (Intel Xeon).", "The learned potential PET-OMat, screening and relaxations of candidate slabs, 4 runs: from 92 s (at most 162 atoms, 3 faces) to 4.2 min (at most 112 atoms, 10 faces) on 16 vCPUs, summing to 11 min.", "r²SCAN relaxation in a fixed cell, 6 runs (cell with vacuum, 4 steps): from 43 s (56 atoms, 25 k-points) to 4.2 min (112 atoms, 12 k-points) on 16 vCPUs (AMD EPYC), summing to 12 min.", "r²SCAN single point, 11 runs: from 14 s (28 atoms, 392 k-points) to 3.7 min (112 atoms, 20 k-points, cell with vacuum) on 16 vCPUs (AMD EPYC), summing to 18 min.", "Together these used 11 vCPU-hours.", "These runs were for 6 cuts of its faces together."]}}